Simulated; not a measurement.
{"formula": "Sr3Mg2In4", "space_group": "C2/m", "property": "Bader charges", "method": {"name": "r²SCAN, with Bader's analysis of the density", "program": "our DFT code", "known_error": "In our tests on over 100 crystals, our DFT code's and VASP's mean charges of an element differed by 0.01 e in the median, and by about 0.3 e at most, in perchlorates, where our DFT code's match a calculation with all the electrons."}, "notes": ["Sites are numbered by element in the order of the structure's list, and are given only where an element's atoms differ by 0.05 e or more.", "A Bader charge is not an oxidation state: in a salt it's usually smaller, and in an alloy it also counts how the atoms share the space.", "Our own script averages the atoms' charges, and gives any maximum of the density on a bond between two like atoms of a non-metal or metalloid to those atoms.", "Electrons between the atoms, as in an electride, count as an atom's unless the density has a maximum there."], "caution": "The crystal's structure or ground state is in some doubt; see the notes after the results.", "structure": {"cell": {"a": 12.24, "b": 5.007, "c": 9.699, "beta": 109.91}, "sites": [["Sr", "2a", 0, 0, 0], ["Sr", "4i", 0.3626, 0, 0.314], ["Mg", "4i", 0.3333, 0, 0.6635], ["In", "4i", 0.0792, 0, 0.4093], ["In", "4i", 0.2712, 0, 0.9313]], "relaxed_in": "r²SCAN", "starting_structure": "a calculated one from the Alexandria database"}, "values": {"mean_charges_e": {"Sr": 1.33, "Mg": 1.19, "In": -1.59}, "charges_of_unlike_sites_e": {"Sr1": 1.39, "Sr2": 1.31, "In1": -1.86, "In2": -1.32}, "mean_basin_volumes_Å3": {"Sr": 22.3, "Mg": 11.9, "In": 47.2}}, "ground_state": {"method": "r²SCAN", "program": "our DFT code", "energy_above_hull_meV_per_atom": 31, "magnetic_order": "none"}, "notes_on_the_results": {"notes": ["The remaining notes are on the crystal's structure and ground state.", "The crystal's relaxation moved far from the starting structure."]}, "run_times": {"this_property": ["Our DFT code, r²SCAN single point with Bader charges (9 atoms, 375 k-points): 15 s on 16 vCPUs (AMD EPYC)."]}}